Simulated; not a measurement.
{"formula": "Sr2NH", "space_group": "Fd-3m", "property": "orbital make-up of the electronic states", "method": {"name": "r²SCAN, with Löwdin's projections of the states", "program": "our DFT code", "known_error": "In our tests on 61 crystals, our DFT code and VASP agreed within 0.05 eV on a centre and 1 point on a share nine times in ten, but another choice of orbitals often changes a share by 10 to 60% of itself, and typically moves a centre by 0.1 eV, or by 0.3 for an early metal's d and 0.7 for a metal's p."}, "notes": ["Our DFT code projects the states on free atoms' orbitals, made orthogonal by Löwdin's method, and our own script averages over energy, so counts and shares are approximate.", "A shell's centre is the mean energy of the middle 80% of its filled states, over all its element's atoms, and its marks are the means around their 10% and 90% points. Its count includes its share of the bonds, so a formally empty shell has one too.", "What a shell has below the lowest energy that is counted, as in the 2s bands of N, O and F, is left out, so its count can be short.", "Energies are from the valence-band top, and states are counted down to −12 eV. A shell may have gaps between its marks, so its centre is a mean and needn't be a level. Weight in a distant band can pull a mark far out, and the centre too.", "The shares of the highest filled and the lowest empty state are means over any states that are degenerate with them. Those within 0.3 eV can differ, since a flatter band nearby can outweigh that state.", "The rest of the states lies in shells that aren't named, such as most elements' outer s, or in no orbital, as between the atoms. Most metals' empty p shells aren't projected on, so their neighbours' counts and shares take in part of that weight.", "The empty d shell of Sr is projected on for the shares, and not for the counts.", "The d shell of Sr is wide enough to take in part of the neighbours' states, so its weight in the filled states can be too high.", "The remaining notes are on the crystal's structure and ground state.", "The gap in r²SCAN is typically 20 to 30% too narrow, by our tests."], "structure": {"origin_choice": 2, "cell": {"a": 10.798}, "sites": [["Sr", "32e", 0.2391, 0.2391, 0.2391], ["N", "16c", 0, 0, 0], ["H", "16d", 0.5, 0.5, 0.5]], "relaxed_in": "r²SCAN", "starting_structure": "a calculated one from the Open Quantum Materials Database"}, "values": {"filled_shells": {"N 2p": {"electrons_per_atom": 4.8, "centre_eV": -0.35, "lower_mark_eV": -0.9, "upper_mark_eV": -0.1}, "H 1s": {"electrons_per_atom": 1.6, "centre_eV": -3.14, "lower_mark_eV": -3.7, "upper_mark_eV": -2.3}}, "shares_within_0.3_eV_of_the_valence_band_top_percent": {"N 2p": 75, "Sr 4d": 20, "H 1s": 1, "the rest": 4}, "shares_within_0.3_eV_of_the_conduction_band_bottom_percent": {"Sr 4d": 67, "N 2p": 9, "H 1s": 1, "the rest": 23}, "shares_of_the_highest_filled_state_percent": {"N 2p": 77, "Sr 4d": 20, "the rest": 2}, "shares_of_the_lowest_empty_state_percent": {"Sr 4d": 77, "the rest": 22}}, "ground_state": {"method": "r²SCAN", "program": "our DFT code", "energy_above_hull_meV_per_atom": 0, "magnetic_order": "none"}, "run_times": {"this_property": ["Our DFT code, r²SCAN single point with density of states, 2 runs (16 atoms, 4×4×4 k-mesh, 9×9×9 k-mesh for the density of states): 10 to 12 s each on 16 vCPUs (Intel Xeon).", "Of these, the runs added for the analysis of the shells (methods run: r²SCAN) used 3.2 vCPU-minutes.", "Of these, the runs added for the analysis of the band edges (methods run: r²SCAN) used 2.7 vCPU-minutes.", "A calculation may also rest on runs that weren't added for it."]}}